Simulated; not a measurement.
{"formula": "CaLaNiRh", "space_group": "Amm2", "property": "optical response and colour of a metal", "method": {"name": "r²SCAN", "program": "dft", "known_error": "In our tests on 21 metals, its reflectance near 633 nm missed the measured one by 4 percentage points in the median, but by 19 to 28 in copper, TiN and AuAl₂, and in an earlier test by 38 in VN."}, "notes": ["The spectrum is that of independent particles, without local fields or spin–orbit coupling. The free electrons' damping isn't calculated, but taken as 0.1 eV. The transitions between bands are smeared by 0.1 eV, and their lifetimes, which would smooth peaks and dips, are left out.", "A reflectance is a flat surface's at normal incidence, and the colour is that of its mirror reflection in daylight. They and ε are means over polarisations. The film is free-standing and has that mean ε, and the sunlight is AM1.5G. The sphere is far smaller than the wavelength, and a value for a range is a mean over photon energy.", "r²SCAN misplaces the f levels of La, so the transitions from or to them are unreliable.", "The lowest plasmon is taken as the first energy at which ε₁ rises through zero with an ε₂ under 2, or under 5 if that zero is sharp. The strongest peak of energy loss can lie far higher. Over 8 eV ε₁ often grazes zero, so the plasmon can be many eV wide, and another zero could have counted. Its energy hasn't been tested against measurement."], "structure": {"cell": {"a": 4.125, "b": 4.074, "c": 10.793}, "sites": [["Ca", "2a", 0, 0, 0], ["La", "2b", 0.5, 0, 0.2816], ["Ni", "2b", 0.5, 0, 0.5779], ["Rh", "2a", 0, 0, 0.7082]], "relaxed_in": "r²SCAN", "starting_structure": "a calculated one from the Alexandria database"}, "values": {"unscreened_plasma_energy_of_free_electrons_eV": 1.87, "least_unscreened_plasma_energy_over_polarisations_eV": 1.52, "polarisation_of_plasmon_and_onset": "along a", "lowest_plasmon_eV": 9.39, "interband_onset_eV": null, "reflectance_percent": {"450 nm": 54, "550 nm": 53, "633 nm": 53, "650 nm": 53}, "permittivity_at_633_nm": {"ε1": 1.6, "ε2": 19}, "interband_ε2": {"0.5 eV": 57, "0.75 eV": 53, "1 eV": 40, "1.25 eV": 28, "1.5 eV": 23, "2 eV": 19, "3 eV": 14, "5 eV": 4.5}, "colour_CIELAB": {"L*": 78, "a*": 0, "b*": -1, "C*": 1}, "sunlight_absorbed_by_an_opaque_piece_percent": 44, "daylight_through_a_10_nm_film_percent": 23, "width_of_hyperbolic_range_eV": 0.0, "absorption_of_a_small_sphere_in_water_um2_per_um3": {"400 to 700 nm": 15, "700 to 1350 nm": 5.1}, "mean_interband_ε2_from_800_to_2500_nm": 39}, "ground_state": {"method": "r²SCAN", "program": "dft", "energy_above_hull_meV_per_atom": 63, "magnetic_order": "none"}, "notes_on_the_results": {"notes": ["The free electrons' plasma energy is 1.87 eV (2.4 along a, 1.5 along b and 1.6 along c). The plasmon is given for light polarised along a, where the crystal conducts best. That polarisation's ε₁ first rises through zero at 0.22 eV, but with an ε₂ of 131 that is too damped to count as a plasmon. The lowest zero that is sharp, or has little loss, is the plasmon at 9.39 eV.", "For light polarised along a, the ε₂ of the transitions between bands is already over 1 at 0.3 eV, the lowest energy that is looked at, so no onset is given. A clear window, in which it stays under 1 just above the plasmon, is looked for only where the plasmon lies under 5 eV.", "At 633 nm, by axis, ε is −2.1 + 21i along a, −1.7 + 19i along b and 8.5 + 19i along c. Depending on the polarisation, it reflects 56% along a, 55% along b and 48% along c, a contrast of 9 points by the unrounded values.", "The absorption of a small sphere of it in water has no strong, clear peak between 0.5 and 5 eV, but rises to 118 μm² per μm³ by 5 eV. The sphere's plasmon needs ε₁ near −3.5 and a small ε₂.", "From 0.80 eV to 2.50 eV, ε₁ is negative for one polarisation and positive for another. But to count as hyperbolic it has to be larger in size than ε₂ in both, and no such range is 0.05 eV wide. Within that stretch it comes nearest at 0.98 eV, where ε is −19 + 54i along a, 16 + 44i along b and −0.06 + 27i along c."]}, "run_times": {"this_property": ["r²SCAN single point with independent-particle optics (4 atoms, 672 k-points, 336-point k-mesh for the optics, 83 bands, k·p interpolation between the k-points): 80 s on 4 vCPUs (AMD EPYC)."]}}